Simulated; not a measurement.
{"property": "energy of a planar fault in a random alloy", "host": "CdTe", "host_structure": "zinc-blende", "alloy": "CdTe(1−x)Se(x) at x = 0.333", "fault": "intrinsic stacking fault on (1 1 1)", "series": ["The intrinsic stacking fault on (1 1 1) in zinc-blende CdTe(1−x)Se(x)"], "definition": "The energy is the excess over the same cell before it slips, for each unit of area. It's the mean over six planes, each slipped in turn in its three directions, with no atoms changing places, and so with no segregation. The alloy is taken as random, in the host's structure, and needn't be stable so.", "method": "r²SCAN, with plane waves and PAW, in a leaning periodic cell of 144 atoms with no vacuum, and one fault in its 22 Å. The cell is a special quasirandom one of our own making, with as many guests in each plane, annealed so that their pairs, and the changes in those on slipping, are near a random alloy's. Its volume and atoms were relaxed. After each slip the atoms and the cell's height relaxed again. The plane waves faded out smoothly about a cutoff of 450 eV, with Gaussian smearing of 0.02 eV, and energies are taken to zero width. The k-mesh was 2×2×1, shifted off Γ. The DFT code's search for lower electronic states ran on each final structure, and included magnetic ones. HSE06 and PBEsol repeated every slip as single points on r²SCAN's structures, at 300 and 300 eV. The structures were scaled by 0.990 for PBEsol, which brings the pure host to that functional's own volume. There is no spin–orbit coupling, and no vibration or temperature. r²SCAN took 3 such cells, from different seeds, and the energy is their mean. The other methods took the first alone, and add r²SCAN's change from that to the mean. The details below are the first's.", "known_errors": "The changes from the pure host missed their check against six measured alloys, of Cu, Ag, Ni and Ge. All fell, as measured, but five fell too far, and the median error was 91% (19 mJ/m²). In Cu that can take the energy below zero, where the measured ones stay positive. The one semiconductor was GeSi, whose measured change is within its own error. Real alloys needn't be random. Denser k-meshes moved three metallic alloys' energies by about 2 mJ/m² or less, which is up to a third of a small one. Six pure metals in this short cell were within 3 mJ/m² of their own records, which is 16% for Ag. Dilute cells from different seeds can be alike, and then understate the error.", "fault_energy_mJ_per_m2": {"r2SCAN": 6.3, "HSE06": 6.2, "PBEsol": 8.9}, "agreement": "The methods agree on the sign. They span 2.7, or 38% of their mean size.", "by_cell_r2SCAN_mJ_per_m2": [6.0, 6.4, 6.6], "by_slip_mJ_per_m2": {"r2SCAN": [7.5, 5.8, 5.5, 7.6, 6.1, 4.4, 7.2, 4.9, 6.7, 6.1, 6.4, 6.5, 3.6, 5.0, 8.9, 5.4, 7.4, 2.6], "HSE06": [7.5, 5.6, 5.4, 7.4, 6.0, 4.4, 7.0, 4.9, 6.6, 6.0, 6.3, 6.5, 3.6, 4.9, 8.8, 5.3, 7.4, 2.6], "PBEsol": [10.1, 8.4, 8.2, 10.2, 8.8, 7.1, 9.9, 7.5, 9.3, 8.7, 9.0, 9.2, 6.1, 7.6, 11.4, 8.0, 10.0, 5.2]}, "standard_deviation_of_single_slips_r2SCAN_mJ_per_m2": 1.6, "at_the_fault_r2SCAN": {"on_the_coarser_mesh_mJ_per_m2": 6.0, "expansion_along_the_normal_ang": 0.011, "bonds_across_a_plane": {"Cd–Se": {"count": 12.0, "mean_ang": 2.681}, "Cd–Te": {"count": 24.0, "mean_ang": 2.83}}}, "before_the_slip_r2SCAN": {"a_ang": 6.413, "a_over_the_host's": 0.9779, "bonds_in_the_cell": {"Cd–Se": {"count": 96.0, "mean_ang": 2.681}, "Cd–Te": {"count": 192.0, "mean_ang": 2.828}}, "mean_bader_charges_e": {"Cd": 0.69, "Te": -0.62, "Se": -0.82}, "cell_ang": [[13.604, -7.854, 0.0], [0.0, 15.708, 0.0], [0.0, 0.0, 22.215]], "atoms_ang": ["Cd 2.147 1.358 0.394", "Cd 4.426 5.112 0.390", "Cd 6.904 1.234 0.405", "Cd 9.149 5.158 0.386", "Cd 11.291 1.384 0.371", "Cd -0.096 13.172 0.549", "Cd 2.241 9.176 0.601", "Cd 4.499 -2.564 0.658", "Cd 6.793 9.134 0.428", "Cd 9.102 -2.495 0.550", "Cd 11.442 -6.581 0.407", "Cd 0.132 5.152 0.424", "Te 2.217 1.219 3.232", "Te 4.480 5.234 3.209", "Te 6.817 1.196 3.228", "Te 9.126 5.234 3.213", "Te 11.405 1.333 3.199", "Se 0.071 13.074 3.248", "Se 2.238 9.251 3.272", "Se 4.495 -2.617 3.338", "Te 6.741 9.236 3.237", "Se 9.001 -2.571 3.232", "Te 11.367 -6.543 3.231", "Te 0.015 5.234 3.250", "Cd 4.522 2.563 4.139", "Cd 6.803 6.562 4.126", "Cd 9.077 2.586 4.162", "Cd 11.494 6.484 4.138", "Cd 0.081 10.558 4.195", "Cd 2.263 -1.429 4.256", "Cd 4.404 10.540 4.135", "Cd 6.753 -1.454 4.233", "Cd 9.076 -5.111 4.062", "Cd 11.223 -1.352 4.076", "Cd 0.023 2.616 4.321", "Cd 2.254 6.729 4.144", "Te 4.488 2.499 6.958", "Te 6.767 6.566 6.957", "Te 9.077 2.556 6.967", "Te 11.469 6.537 6.952", "Se 0.065 10.551 6.894", "Se 2.266 -1.353 6.962", "Te 4.465 10.540 6.970", "Se 6.728 -1.335 6.919", "Te 9.101 -5.173 6.891", "Te 11.328 -1.301 6.905", "Se 0.028 2.562 6.986", "Te 2.236 6.602 6.961", "Cd 0.169 0.040 7.894", "Cd 2.178 3.903 7.799", "Cd 4.499 -0.186 7.890", "Cd 6.768 3.903 7.867", "Cd 8.930 -0.134 7.846", "Cd 11.442 3.840 7.814", "Cd -0.041 8.047 7.819", "Cd 2.167 11.859 7.956", "Cd 4.510 7.910 8.021", "Cd 6.803 -3.829 7.842", "Cd 9.122 7.857 7.808", "Cd 11.475 -3.966 7.842", "Se 0.121 -0.025 10.578", "Te 2.290 3.912 10.621", "Se 4.456 -0.090 10.589", "Te 6.739 3.921 10.679", "Te 8.993 -0.029 10.676", "Te 11.410 3.924 10.636", "Te 0.037 7.936 10.658", "Se 2.287 11.807 10.641", "Se 4.480 7.929 10.692", "Te 6.724 -3.909 10.664", "Te 9.121 7.869 10.632", "Te 11.373 -3.956 10.663", "Cd 2.304 1.224 11.499", "Cd 4.504 5.404 11.567", "Cd 6.593 1.221 11.533", "Cd 9.082 5.215 11.568", "Cd 11.298 1.300 11.671", "Cd 0.131 13.154 11.460", "Cd 2.337 9.285 11.615", "Cd 4.410 -2.570 11.592", "Cd 6.732 9.101 11.513", "Cd 9.053 -2.674 11.669", "Cd 11.547 -6.642 11.529", "Cd 0.039 5.268 11.612", "Te 2.295 1.286 14.339", "Te 4.507 5.303 14.400", "Te 6.786 1.255 14.357", "Te 9.090 5.201 14.397", "Se 11.344 1.257 14.338", "Te 0.077 13.032 14.280", "Se 2.250 9.197 14.308", "Se 4.526 -2.639 14.278", "Te 6.747 9.204 14.334", "Se 9.037 -2.596 14.333", "Te 11.392 -6.523 14.356", "Te -0.020 5.294 14.435", "Cd 4.540 2.644 15.386", "Cd 6.821 6.578 15.387", "Cd 9.180 2.506 15.257", "Cd 11.415 6.521 15.296", "Cd -0.020 10.343 15.161", "Cd 2.387 -1.380 15.262", "Cd 4.393 10.551 15.170", "Cd 6.765 -1.455 15.170", "Cd 9.065 -5.124 15.178", "Cd 11.185 -1.266 15.212", "Cd 0.053 2.632 15.440", "Cd 2.254 6.716 15.347", "Se 4.477 2.698 18.057", "Se 6.720 6.515 18.048", "Te 9.068 2.610 18.091", "Te 11.349 6.559 18.114", "Te 0.016 10.438 18.006", "Te 2.262 -1.242 18.074", "Te 4.510 10.438 18.000", "Te 6.804 -1.275 18.008", "Te 9.066 -5.246 18.004", "Te 11.369 -1.319 18.035", "Se 0.076 2.633 18.122", "Se 2.304 6.475 18.025", "Cd -0.010 0.129 19.084", "Cd 2.267 3.944 18.953", "Cd 4.555 0.163 18.927", "Cd 6.697 3.963 18.848", "Cd 9.098 -0.032 19.121", "Cd 11.370 3.914 19.115", "Cd 0.162 7.774 18.926", "Cd 2.272 11.806 19.030", "Cd 4.488 7.747 18.888", "Cd 6.779 -3.905 19.007", "Cd 8.914 7.777 18.884", "Cd 11.436 -4.000 18.917", "Se 0.002 -0.017 21.765", "Se 2.251 3.868 21.651", "Te 4.505 0.038 21.753", "Te 6.803 3.888 21.677", "Se 9.124 0.010 21.790", "Se 11.388 3.945 21.790", "Te 0.007 7.834 21.744", "Te 2.217 11.827 21.857", "Te 4.473 7.807 21.721", "Te 6.796 -3.859 21.830", "Te 9.100 7.826 21.703", "Te 11.354 -3.910 21.744"]}, "run_times": ["r²SCAN relaxation of the perfect crystal, in the DFT code (2 atoms): 9 s on 8 vCPUs (AMD EPYC).", "r²SCAN relaxation and single point of the perfect alloy, in the DFT code, 3 runs (144 atoms): 1,255 to 3,693 s each on 16 vCPUs (Intel Xeon, Intel Xeon 6975P-C).", "r²SCAN relaxation and single point of the alloy, slipped on one plane, in the DFT code, 54 runs (144 atoms): 534 to 2,375 s each on 16 vCPUs (AMD EPYC, AMD EPYC 9755, Intel Xeon).", "HSE06 single points on r²SCAN's structures, in the DFT code (144 atoms): 488 s on one H100.", "PBEsol search for the perfect crystal's volume, in the DFT code (2 atoms): 4 s on 8 vCPUs (AMD EPYC).", "PBEsol single points on r²SCAN's structures, in the DFT code, 19 runs (144 atoms): 150 to 502 s each on 16 vCPUs (AMD EPYC, AMD EPYC 9755, Intel Xeon, Intel Xeon 6975P-C, Intel Xeon Platinum 8488C)."]}